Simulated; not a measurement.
{"subject": "A step of wet etching: the Si–O bond of Si(OSi(OH)₃)F₂–OSi(OH)₃, attacked in water by H₃O⁺ (hydrolysis), with 3 further water molecules", "context": "The cluster is a free molecule that stands for one site of SiO₂, with no lattice to hold it. The etchant is met in acid baths. Clusters and etchants are crossed systematically, so this needn't be a workable etch, and one step's rate isn't a film's etch rate.", "cluster_smiles": "O[Si](O)(O)O[Si:1](F)(F)[O:2][Si](O)(O)O", "etchant_smiles": "[OH3+:3]", "numbered_atoms": "1 is the centre, 2 leaves it, and 3 or an atom like it attacks. Protons on N, O, S and halogens are free to move, so the names are of the starting forms.", "total_charge": 1, "method": {"search": "A learned potential (OrbMol-v2), with a correction for the solvent that we fitted to DFT, searched at random for the complexes, intermediates and saddles, with protons passing directly or by way of the other molecules. It kept only paths on which the named etchant breaks the named bond, though a water may bind the centre too, and which leave the cluster's other bonds whole. So an attack by another of the molecules, on another bond or on a capping group may be faster. Most of that search ran on a quicker network that we taught to copy the potential, which then refined the lowest. All structures are closed shells, so no path by way of radicals, or of the solid's own electrons and holes, was searched.", "structures_and_vibrations": "B3LYP-D4 in PySCF, in a C-PCM continuum of water with SMD's radii (but at least 2 Å for metals), then converged the lowest candidates, followed each saddle downhill to both its ends by relaxations in short steps, and gave the vibrations, by differences of its forces. Its basis is def2-SVP on H to F, and def2-TZVP on heavier atoms without the main groups' f functions, with diffuse functions on N, chalcogens and halogens. Every structure, vibration and energy here is from DFT or beyond. ", "energies": "Final energies are single points by PySCF, in the def2-TZVPD basis with density fitting, in SMD's continuum of water at 25 °C, with SMD18's radii for Br and I and at least 2 Å for each metal. Elements past Kr have def2's scalar-relativistic core potentials, and there is no other relativity, no spin–orbit coupling and no counterpoise correction. The second continuum is C-PCM, with 1.2 times the van der Waals radii (1.32 Å for H, and at least 2.4 Å for metals) and no surface tensions. The values in a vacuum are on the same structures. There most ions with two or more negative charges don't bind their last electrons, which only the basis holds in. CCSD(T) is a composite estimate of its basis limit in a vacuum, with ωB97M-V's solvation energy added: Hartree–Fock in quadruple zeta, MP2's correlation extrapolated from triple and quadruple zeta (both by PySCF), and Psi4's DLPNO-CCSD(T) less its local MP2 in triple zeta, with its normal cut-offs, but for a tight one on pairs and looser ones on triples. The bases are jun-cc-pV(n+d)Z for H, B to F and Al to Cl, cc-pwCVnZ for the d block, and aug-cc-pwCVnZ less its highest diffuse shell for the heavier p block, with core potentials from Cu on. The d block's outer cores and the heavier p block's d shells are correlated, and other cores are frozen. On 14 small reactions of ours, the local approximation was 0.014 eV (0.6% of their mean size) from canonical CCSD(T) on average, and at most 0.04 eV (3%), and bound every complex a little too weakly.", "charges_and_bond_orders": "Charges, Wiberg's bond orders (both in intrinsic atomic orbitals) and frontier levels are ωB97M-V's in SMD. Atoms are numbered by their lines in that point's own structure, and angles are in degrees.", "free_energies": "A free energy adds to each method's energy the zero-point and thermal terms of a rigid rotor and harmonic oscillator, with Grimme's free-rotor entropy for soft modes, at 1 mol/L. Each state is the lowest arrangement that was found for it, with no symmetry number or entropy of conformers, so values are for one bond. Changes of conformer and of hydrogen bonds, the moves of protons away from an intermediate's centre or within the reactants' and products' complexes, and a metal's uptake of water are all taken to be fast.", "barriers_and_rates": "The barrier is the largest rise in free energy along the path, from the separate reactants, their complex, or any intermediate that is reached before that rise's top. B3LYP-D4, with estimated thermal terms, judges which minima off the path are so reached. But where such a minimum seemed deep enough to raise the barrier, and its way in lay within about 30 kJ/mol of that top, ωB97M-V at 25 °C settles it for all methods. Every method's barrier is along the path that is lowest by ωB97M-V, which needn't be its own lowest. Rates are Eyring's, with no tunnelling or recrossing. The continuum is that of pure water at 25 °C at every temperature, which is a rough stand-in for a hot or concentrated bath, and its own entropy is counted in the energy. Bringing molecules together costs a gas's entropy here, so a barrier from the separate reactants probably grows too fast with temperature, by roughly 15 kJ/mol in 100 K, and these rates give no reliable activation energy."}, "known_errors": "These calculations missed their check against measurements, in every method. On 31 measured rates of molecules in water, ωB97M-V's barriers are 13 kJ/mol (17%) off on average, which is over a hundredfold in rate. It orders 49 of 53 clearly different pairs of molecules' rates rightly, but its differences are about as far off as the measured ones are large. Against 19 etch rates of Si, Ge and their compounds, each taken as one site's barrier, it's 27 kJ/mol (30%) off, and orders only 16 of 21 clear pairs rightly, so it doesn't predict selectivities. Its 22 activation energies are 30 kJ/mol (51%) too low on average. No molecule tested an oxidation, fluoride's attack on Si, or any bond of Si or Ge but Si–O, and nothing tested HfO₂, ZrO₂, a low-k film or any III–V compound but AlN. For Si–O bonds, ωB97M-V's barriers are 13 kJ/mol (19%) too high on average for four methylsiloxanes with H₃O⁺ and OH⁻, but 30 (30%) too low against six etch rates of silica. H₃O⁺ has to stay beside the bond, and one of its own few waters attacks, so its barrier is probably higher than in a bath. Water's own path also runs in such a bath, so a barrier above water's doesn't mean that this etchant slows the step. In our own tests, three new searches in place of the one, with an earlier and less thorough way of following them up, moved 102 barriers by 4 kJ/mol (6%) on average, 13 of them by over 10, and by at most 26. Converging and vibrating the structures again in a triple-zeta basis on every atom moved 21 smaller cases' barriers by 1.2 kJ/mol (1.4%) on average, and by at most 4. The forces leave out the grid's response. Adding it, on a finer grid, moved 34 structures' free energies by 0.3 kJ/mol on average (0.4% of a typical barrier), and by at most 3.", "separate_reactants": {"about": "The zero of every level is the cluster alone at 1 mol/L, and the etchant together with its waters at 1 mol/L, each in the continuum.", "cluster": {"centre": "Si6", "centre's_charge": 2.1, "centre's_neighbours": [{"atoms": "Si6–O9", "group": "O(Si), which leaves", "length_ang": 1.601, "bond_order": 0.76, "charge": -1.02, "hydrogen_bonds_accepted": 0}, {"atoms": "Si6–O5", "group": "O(Si)", "length_ang": 1.601, "bond_order": 0.76, "charge": -1.02, "hydrogen_bonds_accepted": 0, "angle_from_the_leaving_atom": 112}, {"atoms": "Si6–F7", "group": "F", "length_ang": 1.59, "bond_order": 0.66, "charge": -0.57, "hydrogen_bonds_accepted": 0, "angle_from_the_leaving_atom": 110}, {"atoms": "Si6–F8", "group": "F", "length_ang": 1.59, "bond_order": 0.66, "charge": -0.57, "hydrogen_bonds_accepted": 0, "angle_from_the_leaving_atom": 110}], "highest_filled_eV": -11.694, "lowest_empty_eV": 0.412}, "etchant_with_its_waters": {"molecules": "H₃O⁺ + 3 H₂O", "highest_filled_eV": -12.24, "imaginary_modes_counted_as_real_per_cm": ["30i"]}}, "mechanism": "associative: the centre takes a new group, and the bond breaks afterwards", "lowest_path_found": [{"point": "the reactants' complex", "molecules": "Si₃H₆O₈F₂ + H₃O⁺ + 3 H₂O", "energy_without_thermal_terms_by_ωB97M-V_kJ_per_mol": -49.2, "centre": "Si6", "centre's_charge": 2.1, "centre's_neighbours": [{"atoms": "Si6–O9", "group": "O(Si), which leaves", "length_ang": 1.6, "bond_order": 0.75, "charge": -1.02, "hydrogen_bonds_accepted": 0}, {"atoms": "Si6–O5", "group": "O(Si)", "length_ang": 1.585, "bond_order": 0.77, "charge": -1.02, "hydrogen_bonds_accepted": 0, "angle_from_the_leaving_atom": 114}, {"atoms": "Si6–F7", "group": "F", "length_ang": 1.593, "bond_order": 0.65, "charge": -0.57, "hydrogen_bonds_accepted": 0, "angle_from_the_leaving_atom": 109}, {"atoms": "Si6–F8", "group": "F", "length_ang": 1.592, "bond_order": 0.65, "charge": -0.57, "hydrogen_bonds_accepted": 0, "angle_from_the_leaving_atom": 109}], "imaginary_modes_counted_as_real_per_cm": ["18i"]}, {"point": "saddle 1", "what": "Between the two ends of its descents, Si6–O16 forms.", "unstable_mode_per_cm": "169i", "that_mode_mostly_changes": ["Si6–O16"], "free_energy_at_25_C_kJ_per_mol": {"ωB97M-V": 56.9, "PBE0-D3(BJ)": 55.0, "r²SCAN-D4": 52.7, "LC-ωPBE-D3(BJ)": 60.9, "ωB97M-V in C-PCM": 60.1}, "energy_without_thermal_terms_by_ωB97M-V_kJ_per_mol": -24.1, "centre": "Si6", "centre's_charge": 2.04, "centre's_neighbours": [{"atoms": "Si6–O9", "group": "O(Si), which leaves", "length_ang": 1.615, "bond_order": 0.72, "charge": -1.01, "hydrogen_bonds_accepted": 0}, {"atoms": "Si6–O5", "group": "O(Si)", "length_ang": 1.607, "bond_order": 0.73, "charge": -1.02, "hydrogen_bonds_accepted": 0, "angle_from_the_leaving_atom": 120}, {"atoms": "Si6–F7", "group": "F", "length_ang": 1.6, "bond_order": 0.64, "charge": -0.57, "hydrogen_bonds_accepted": 0, "angle_from_the_leaving_atom": 115}, {"atoms": "Si6–F8", "group": "F", "length_ang": 1.637, "bond_order": 0.59, "charge": -0.6, "hydrogen_bonds_accepted": 0, "angle_from_the_leaving_atom": 100}, {"atoms": "Si6–O16", "group": "OH₂", "length_ang": 2.288, "bond_order": 0.21, "charge": -0.73, "hydrogen_bonds_accepted": 0, "angle_from_the_leaving_atom": 83}]}, {"point": "intermediate 1", "what": "an adduct", "molecules": "Si₃H₈O₉F₂ + H₃O⁺ + 2 H₂O", "free_energy_at_25_C_kJ_per_mol": {"ωB97M-V": 55.2, "PBE0-D3(BJ)": 52.6, "r²SCAN-D4": 50.0, "LC-ωPBE-D3(BJ)": 57.0, "ωB97M-V in C-PCM": 61.1}, "energy_without_thermal_terms_by_ωB97M-V_kJ_per_mol": -29.4, "centre": "Si6", "centre's_charge": 2.01, "centre's_neighbours": [{"atoms": "Si6–O9", "group": "O(Si), which leaves", "length_ang": 1.635, "bond_order": 0.69, "charge": -1.02, "hydrogen_bonds_accepted": 0}, {"atoms": "Si6–O5", "group": "O(Si)", "length_ang": 1.623, "bond_order": 0.7, "charge": -1.02, "hydrogen_bonds_accepted": 0, "angle_from_the_leaving_atom": 121}, {"atoms": "Si6–F7", "group": "F", "length_ang": 1.617, "bond_order": 0.62, "charge": -0.58, "hydrogen_bonds_accepted": 0, "angle_from_the_leaving_atom": 116}, {"atoms": "Si6–F8", "group": "F", "length_ang": 1.665, "bond_order": 0.55, "charge": -0.62, "hydrogen_bonds_accepted": 0, "angle_from_the_leaving_atom": 96}, {"atoms": "Si6–O16", "group": "OH₂", "length_ang": 1.977, "bond_order": 0.35, "charge": -0.69, "hydrogen_bonds_accepted": 0, "angle_from_the_leaving_atom": 87}]}, {"point": "saddle 2", "what": "Between the two ends of its descents, H25 moves from O15 to O9.", "unstable_mode_per_cm": "286i", "that_mode_mostly_changes": ["O9–H25", "O15–H25"], "free_energy_at_25_C_kJ_per_mol": {"ωB97M-V": 77.9, "PBE0-D3(BJ)": 78.1, "r²SCAN-D4": 71.3, "LC-ωPBE-D3(BJ)": 77.8, "ωB97M-V in C-PCM": 84.4}, "energy_without_thermal_terms_by_ωB97M-V_kJ_per_mol": 14.8, "centre": "Si6", "centre's_charge": 2.01, "centre's_neighbours": [{"atoms": "Si6–O9", "group": "O(Si), which leaves", "length_ang": 1.776, "bond_order": 0.52, "charge": -0.93, "hydrogen_bonds_accepted": 1}, {"atoms": "Si6–O5", "group": "O(Si)", "length_ang": 1.624, "bond_order": 0.7, "charge": -1.02, "hydrogen_bonds_accepted": 0, "angle_from_the_leaving_atom": 93}, {"atoms": "Si6–F7", "group": "F", "length_ang": 1.617, "bond_order": 0.62, "charge": -0.58, "hydrogen_bonds_accepted": 0, "angle_from_the_leaving_atom": 90}, {"atoms": "Si6–F8", "group": "F", "length_ang": 1.616, "bond_order": 0.62, "charge": -0.58, "hydrogen_bonds_accepted": 0, "angle_from_the_leaving_atom": 91}, {"atoms": "Si6–O17", "group": "OH₂", "length_ang": 1.851, "bond_order": 0.45, "charge": -0.71, "hydrogen_bonds_accepted": 0, "angle_from_the_leaving_atom": 174}], "other_changing_bonds": [{"atoms": "O9–H25", "length_ang": 1.267, "bond_order": 0.35}, {"atoms": "O15–H25", "length_ang": 1.157, "bond_order": 0.47}]}, {"point": "intermediate 2", "what": "an adduct", "molecules": "Si₃H₉O₉F₂⁺ + 3 H₂O", "free_energy_at_25_C_kJ_per_mol": {"ωB97M-V": 74.3, "PBE0-D3(BJ)": 75.4, "r²SCAN-D4": 69.5, "LC-ωPBE-D3(BJ)": 74.4, "ωB97M-V in C-PCM": 75.5}, "energy_without_thermal_terms_by_ωB97M-V_kJ_per_mol": 10.4, "centre": "Si6", "centre's_charge": 2.02, "centre's_neighbours": [{"atoms": "Si6–O9", "group": "OH(Si), which leaves", "length_ang": 1.832, "bond_order": 0.45, "charge": -0.85, "hydrogen_bonds_accepted": 0}, {"atoms": "Si6–O5", "group": "O(Si)", "length_ang": 1.618, "bond_order": 0.71, "charge": -1.02, "hydrogen_bonds_accepted": 0, "angle_from_the_leaving_atom": 90}, {"atoms": "Si6–F7", "group": "F", "length_ang": 1.61, "bond_order": 0.62, "charge": -0.58, "hydrogen_bonds_accepted": 0, "angle_from_the_leaving_atom": 89}, {"atoms": "Si6–F8", "group": "F", "length_ang": 1.61, "bond_order": 0.62, "charge": -0.58, "hydrogen_bonds_accepted": 0, "angle_from_the_leaving_atom": 90}, {"atoms": "Si6–O17", "group": "OH₂", "length_ang": 1.817, "bond_order": 0.48, "charge": -0.71, "hydrogen_bonds_accepted": 0, "angle_from_the_leaving_atom": 175}], "imaginary_modes_counted_as_real_per_cm": ["95i"]}, {"point": "saddle 3", "what": "Between the two ends of its descents, H30 moves from O16 to O14.", "unstable_mode_per_cm": "307i", "that_mode_mostly_changes": ["O14–H30", "O16–H30"], "free_energy_at_25_C_kJ_per_mol": {"ωB97M-V": 77.3, "PBE0-D3(BJ)": 78.7, "r²SCAN-D4": 70.7, "LC-ωPBE-D3(BJ)": 75.6, "ωB97M-V in C-PCM": 84.6}, "energy_without_thermal_terms_by_ωB97M-V_kJ_per_mol": 15.7, "centre": "Si6", "centre's_charge": 2.02, "centre's_neighbours": [{"atoms": "Si6–O9", "group": "OH(Si), which leaves", "length_ang": 1.931, "bond_order": 0.37, "charge": -0.85, "hydrogen_bonds_accepted": 0}, {"atoms": "Si6–O5", "group": "O(Si)", "length_ang": 1.624, "bond_order": 0.7, "charge": -1.02, "hydrogen_bonds_accepted": 0, "angle_from_the_leaving_atom": 86}, {"atoms": "Si6–F7", "group": "F", "length_ang": 1.613, "bond_order": 0.63, "charge": -0.58, "hydrogen_bonds_accepted": 0, "angle_from_the_leaving_atom": 85}, {"atoms": "Si6–F8", "group": "F", "length_ang": 1.655, "bond_order": 0.56, "charge": -0.62, "hydrogen_bonds_accepted": 0, "angle_from_the_leaving_atom": 177}, {"atoms": "Si6–O16", "group": "OH₂", "length_ang": 1.68, "bond_order": 0.64, "charge": -0.77, "hydrogen_bonds_accepted": 0, "angle_from_the_leaving_atom": 86}], "other_changing_bonds": [{"atoms": "O14–H30", "length_ang": 1.277, "bond_order": 0.35}, {"atoms": "O16–H30", "length_ang": 1.147, "bond_order": 0.47}]}, {"point": "intermediate 3", "what": "an adduct", "molecules": "Si₃H₈O₉F₂ + H₃O⁺ + 2 H₂O", "free_energy_at_25_C_kJ_per_mol": {"ωB97M-V": 71.0, "PBE0-D3(BJ)": 70.4, "r²SCAN-D4": 67.2, "LC-ωPBE-D3(BJ)": 73.1, "ωB97M-V in C-PCM": 75.2}, "energy_without_thermal_terms_by_ωB97M-V_kJ_per_mol": -10.0, "centre": "Si6", "centre's_charge": 2.01, "centre's_neighbours": [{"atoms": "Si6–O9", "group": "OH(Si), which leaves", "length_ang": 1.974, "bond_order": 0.33, "charge": -0.85, "hydrogen_bonds_accepted": 0}, {"atoms": "Si6–O5", "group": "O(Si)", "length_ang": 1.629, "bond_order": 0.68, "charge": -1.02, "hydrogen_bonds_accepted": 0, "angle_from_the_leaving_atom": 88}, {"atoms": "Si6–F7", "group": "F", "length_ang": 1.619, "bond_order": 0.62, "charge": -0.59, "hydrogen_bonds_accepted": 0, "angle_from_the_leaving_atom": 84}, {"atoms": "Si6–F8", "group": "F", "length_ang": 1.661, "bond_order": 0.56, "charge": -0.62, "hydrogen_bonds_accepted": 0, "angle_from_the_leaving_atom": 175}, {"atoms": "Si6–O16", "group": "OH", "length_ang": 1.648, "bond_order": 0.73, "charge": -0.89, "hydrogen_bonds_accepted": 0, "angle_from_the_leaving_atom": 82}]}, {"point": "saddle 4", "what": "Between the two ends of its descents, Si6–O9 breaks.", "unstable_mode_per_cm": "148i", "that_mode_mostly_changes": ["Si6–O9"], "free_energy_at_25_C_kJ_per_mol": {"ωB97M-V": 73.5, "PBE0-D3(BJ)": 73.7, "r²SCAN-D4": 70.4, "LC-ωPBE-D3(BJ)": 78.1, "ωB97M-V in C-PCM": 76.2}, "energy_without_thermal_terms_by_ωB97M-V_kJ_per_mol": -7.5, "centre": "Si6", "centre's_charge": 2.03, "centre's_neighbours": [{"atoms": "Si6–O9", "group": "OH(Si), which leaves", "length_ang": 2.231, "bond_order": 0.21, "charge": -0.87, "hydrogen_bonds_accepted": 0}, {"atoms": "Si6–O5", "group": "O(Si)", "length_ang": 1.613, "bond_order": 0.71, "charge": -1.02, "hydrogen_bonds_accepted": 0, "angle_from_the_leaving_atom": 84}, {"atoms": "Si6–F7", "group": "F", "length_ang": 1.604, "bond_order": 0.64, "charge": -0.57, "hydrogen_bonds_accepted": 0, "angle_from_the_leaving_atom": 80}, {"atoms": "Si6–F8", "group": "F", "length_ang": 1.635, "bond_order": 0.59, "charge": -0.6, "hydrogen_bonds_accepted": 0, "angle_from_the_leaving_atom": 175}, {"atoms": "Si6–O16", "group": "OH", "length_ang": 1.633, "bond_order": 0.75, "charge": -0.88, "hydrogen_bonds_accepted": 0, "angle_from_the_leaving_atom": 78}]}, {"point": "the products' complex", "molecules": "Si₂H₄O₅F₂ + SiH₄O₄ + H₃O⁺ + 2 H₂O", "energy_without_thermal_terms_by_ωB97M-V_kJ_per_mol": -28.4, "centre": "Si6", "centre's_charge": 2.09, "centre's_neighbours": [{"atoms": "Si6–O9", "group": "OH(Si), which leaves", "length_ang": 5.21, "bond_order": 0, "charge": -0.92, "hydrogen_bonds_accepted": 0}, {"atoms": "Si6–O5", "group": "O(Si)", "length_ang": 1.597, "bond_order": 0.76, "charge": -1.02, "hydrogen_bonds_accepted": 0}, {"atoms": "Si6–F7", "group": "F", "length_ang": 1.593, "bond_order": 0.65, "charge": -0.57, "hydrogen_bonds_accepted": 0}, {"atoms": "Si6–F8", "group": "F", "length_ang": 1.593, "bond_order": 0.65, "charge": -0.57, "hydrogen_bonds_accepted": 0}, {"atoms": "Si6–O15", "group": "OH", "length_ang": 1.611, "bond_order": 0.78, "charge": -0.9, "hydrogen_bonds_accepted": 1}]}], "barrier": {"range_over_the_methods_kJ_per_mol": 13.3, "that_range_as_percent_of_ωB97M-V's_barrier": 17, "by_ωB97M-V_it_runs": "from the separate reactants to saddle 2", "its_parts_by_ωB97M-V_kJ_per_mol": {"energy_in_a_vacuum": -18.8, "the_continuum": 33.7, "zero_point_energy": 4.0, "thermal_enthalpy": -3.3, "minus_T_times_entropy": 62.4}, "the_same_rise_by_the_structures'_B3LYP-D4_kJ_per_mol": 76.1}, "rates": [{"celsius": 25, "barrier_by_ωB97M-V_kJ_per_mol": 77.9, "log10_of_the_rate_per_second_with_1_mol_per_L_of_etchant": {"ωB97M-V": -0.9, "PBE0-D3(BJ)": -1.0, "r²SCAN-D4": 0.3, "LC-ωPBE-D3(BJ)": -0.9, "ωB97M-V in C-PCM": -2.0}, "log10_of_the_dilute_rate_constant_from_the_separate_reactants_by_ωB97M-V_L_per_mol_s": -0.9}, {"celsius": 80, "barrier_by_ωB97M-V_kJ_per_mol": 89.1, "log10_of_the_rate_per_second_with_1_mol_per_L_of_etchant": {"ωB97M-V": -0.3, "PBE0-D3(BJ)": -0.5, "r²SCAN-D4": 0.6, "LC-ωPBE-D3(BJ)": -0.6, "ωB97M-V in C-PCM": -1.3}}, {"celsius": 160, "barrier_by_ωB97M-V_kJ_per_mol": 105.3, "log10_of_the_rate_per_second_with_1_mol_per_L_of_etchant": {"ωB97M-V": 0.3, "PBE0-D3(BJ)": 0.1, "r²SCAN-D4": 0.7, "LC-ωPBE-D3(BJ)": -0.2, "ωB97M-V in C-PCM": -0.6}}], "another_path": {"mechanism": "associative: the centre takes a new group, and the bond breaks afterwards", "points": ["the reactants' complex", {"point": "saddle 5", "what": "Between the two ends of its descents, Si6–O16 forms and H29 moves from O16 to O17.", "unstable_mode_per_cm": "594i", "that_mode_mostly_changes": ["O16–H29", "O17–H29"], "free_energy_at_25_C_kJ_per_mol": {"ωB97M-V": 70.2, "PBE0-D3(BJ)": 64.3, "r²SCAN-D4": 59.3, "LC-ωPBE-D3(BJ)": 68.3, "ωB97M-V in C-PCM": 79.7}, "energy_without_thermal_terms_by_ωB97M-V_kJ_per_mol": -2.4, "note": "By ωB97M-V, with the thermal terms, it lies under a neighbouring minimum, and so is no barrier from that side.", "centre": "Si6", "centre's_charge": 2.0, "centre's_neighbours": [{"atoms": "Si6–O9", "group": "O(Si), which leaves", "length_ang": 1.64, "bond_order": 0.68, "charge": -1.03, "hydrogen_bonds_accepted": 0}, {"atoms": "Si6–O5", "group": "O(Si)", "length_ang": 1.641, "bond_order": 0.67, "charge": -1.02, "hydrogen_bonds_accepted": 0, "angle_from_the_leaving_atom": 118}, {"atoms": "Si6–F7", "group": "F", "length_ang": 1.679, "bond_order": 0.54, "charge": -0.63, "hydrogen_bonds_accepted": 0, "angle_from_the_leaving_atom": 95}, {"atoms": "Si6–F8", "group": "F", "length_ang": 1.629, "bond_order": 0.62, "charge": -0.59, "hydrogen_bonds_accepted": 0, "angle_from_the_leaving_atom": 121}, {"atoms": "Si6–O16", "group": "OH", "length_ang": 1.902, "bond_order": 0.41, "charge": -0.74, "hydrogen_bonds_accepted": 2, "angle_from_the_leaving_atom": 89}], "other_changing_bonds": [{"atoms": "O16–H29", "length_ang": 1.212, "bond_order": 0.42}, {"atoms": "O17–H29", "length_ang": 1.21, "bond_order": 0.42}]}, {"point": "intermediate 4", "what": "an adduct", "molecules": "Si₃H₇O₉F₂⁻ + 2 H₃O⁺ + H₂O", "free_energy_at_25_C_kJ_per_mol": {"ωB97M-V": 78.2, "PBE0-D3(BJ)": 74.0, "r²SCAN-D4": 67.7, "LC-ωPBE-D3(BJ)": 77.4, "ωB97M-V in C-PCM": 94.4}, "energy_without_thermal_terms_by_ωB97M-V_kJ_per_mol": -5.8, "centre": "Si6", "centre's_charge": 1.98, "centre's_neighbours": [{"atoms": "Si6–O9", "group": "O(Si), which leaves", "length_ang": 1.654, "bond_order": 0.67, "charge": -1.02, "hydrogen_bonds_accepted": 0}, {"atoms": "Si6–O5", "group": "O(Si)", "length_ang": 1.66, "bond_order": 0.65, "charge": -1.02, "hydrogen_bonds_accepted": 0, "angle_from_the_leaving_atom": 116}, {"atoms": "Si6–F7", "group": "F", "length_ang": 1.692, "bond_order": 0.53, "charge": -0.63, "hydrogen_bonds_accepted": 0, "angle_from_the_leaving_atom": 94}, {"atoms": "Si6–F8", "group": "F", "length_ang": 1.638, "bond_order": 0.61, "charge": -0.59, "hydrogen_bonds_accepted": 0, "angle_from_the_leaving_atom": 117}, {"atoms": "Si6–O16", "group": "OH", "length_ang": 1.824, "bond_order": 0.47, "charge": -0.79, "hydrogen_bonds_accepted": 2, "angle_from_the_leaving_atom": 92}]}, {"point": "saddle 6", "what": "Between the two ends of its descents, H25 moves from O14 to O9.", "unstable_mode_per_cm": "492i", "that_mode_mostly_changes": ["O14–H25", "O9–H25"], "free_energy_at_25_C_kJ_per_mol": {"ωB97M-V": 76.6, "PBE0-D3(BJ)": 74.0, "r²SCAN-D4": 66.6, "LC-ωPBE-D3(BJ)": 74.0, "ωB97M-V in C-PCM": 85.8}, "energy_without_thermal_terms_by_ωB97M-V_kJ_per_mol": 2.9, "note": "By ωB97M-V, with the thermal terms, it lies under a neighbouring minimum, and so is no barrier from that side.", "centre": "Si6", "centre's_charge": 2.0, "centre's_neighbours": [{"atoms": "Si6–O9", "group": "OH(Si), which leaves", "length_ang": 1.863, "bond_order": 0.42, "charge": -0.92, "hydrogen_bonds_accepted": 0}, {"atoms": "Si6–O5", "group": "O(Si)", "length_ang": 1.632, "bond_order": 0.67, "charge": -1.02, "hydrogen_bonds_accepted": 0, "angle_from_the_leaving_atom": 89}, {"atoms": "Si6–F7", "group": "F", "length_ang": 1.626, "bond_order": 0.61, "charge": -0.59, "hydrogen_bonds_accepted": 0, "angle_from_the_leaving_atom": 87}, {"atoms": "Si6–F8", "group": "F", "length_ang": 1.679, "bond_order": 0.54, "charge": -0.63, "hydrogen_bonds_accepted": 0, "angle_from_the_leaving_atom": 177}, {"atoms": "Si6–O16", "group": "OH", "length_ang": 1.677, "bond_order": 0.67, "charge": -0.85, "hydrogen_bonds_accepted": 1, "angle_from_the_leaving_atom": 87}], "other_changing_bonds": [{"atoms": "O9–H25", "length_ang": 1.198, "bond_order": 0.42}, {"atoms": "O14–H25", "length_ang": 1.219, "bond_order": 0.41}]}, "intermediate 3", "saddle 4", "the products' complex"], "barrier_at_25_C_kJ_per_mol": {"ωB97M-V": 78.2, "PBE0-D3(BJ)": 74.0, "r²SCAN-D4": 70.4, "LC-ωPBE-D3(BJ)": 78.1, "ωB97M-V in C-PCM": 94.4}}, "net_reaction": {"about": "That bond's reaction with the neutral reagent, between separate molecules in the continuum with no explicit water, each at 1 mol/L but for water, which is pure. Against eight measured equilibria, ωB97M-V's net reactions are 28 kJ/mol (109%) too favourable for the four in which HF replaces a borate's OH, and 6 (47%) off on average for the rest.", "smiles": "O + O[Si](O)(O)O[Si](F)(F)O[Si](O)(O)O >> O[Si](O)(O)O + O[Si](O)(O)O[Si](O)(F)F", "free_energy_at_25_C_kJ_per_mol": {"ωB97M-V": 4.5, "PBE0-D3(BJ)": 7.0, "r²SCAN-D4": 6.2, "LC-ωPBE-D3(BJ)": 6.0, "CCSD(T)": 5.0, "ωB97M-V in C-PCM": 6.7}, "energy_without_thermal_terms_by_ωB97M-V_kJ_per_mol": 34.1}, "other_saddles_or_held_points": {"about": "These are the structures' own B3LYP-D4 energies, with no thermal terms, above the reactants' complex. None is on the paths above.", "list": [{"between": ["intermediate 3", "intermediate 1"], "is_a_saddle": true, "energy_kJ_per_mol": 86.8, "changing_bonds_ang": ["O–H 1.19", "O–H 1.06", "O–H 1.22", "O–H 1.44"]}]}, "starts_in_the_search": 10302, "series": ["SiF–OSi(OH)₃, with F or OSi(OH)₃ on the centre, in which what changes is the number of OSi(OH)₃ groups on the centre", "Si(OSi(OH)₃)F₂–OSi(OH)₃ with each etchant"], "structures_ang": {"the separate cluster": ["O 1.713 0.472 -1.101", "Si 1.113 -1.050 -1.249", "O 2.067 -2.066 -2.074", "O -0.314 -1.092 -2.022", "O 0.940 -1.526 0.313", "Si 0.172 -1.284 1.698", "F -0.730 -2.546 2.050", "F 1.230 -1.191 2.881", "O -0.737 0.033 1.668", "Si -1.156 1.377 0.821", "O -2.109 2.353 1.693", "O 0.155 2.267 0.473", "O -1.874 0.751 -0.518", "H 1.961 0.957 -1.905", "H 2.995 -2.182 -1.819", "H -1.013 -0.510 -1.654", "H -2.981 2.052 1.988", "H 0.835 1.824 -0.079", "H -2.266 1.359 -1.166"], "the reactants' complex": ["O -3.338 1.006 1.956", "Si -1.887 0.743 1.264", "O -0.842 1.832 1.848", "O -1.476 -0.793 1.619", "O -1.990 0.886 -0.364", "Si -1.981 0.746 -1.943", "F -3.099 -0.287 -2.412", "F -2.391 2.132 -2.610", "O -0.571 0.278 -2.539", "Si 1.010 -0.037 -2.278", "O 1.821 1.299 -1.796", "O 1.164 -1.061 -1.020", "O 1.533 -0.613 -3.703", "O -0.898 -2.584 -0.309", "O 0.768 -1.259 3.102", "O 2.287 -0.420 1.274", "O 1.675 2.061 0.858", "H -3.666 1.914 2.039", "H 0.065 1.933 1.466", "H -1.339 -1.459 0.897", "H 2.079 1.969 -2.448", "H 0.421 -1.694 -0.807", "H 2.460 -0.878 -3.810", "H -0.117 -1.152 2.673", "H -1.571 -2.747 -0.991", "H -0.672 -3.460 0.045", "H 0.861 -2.206 3.290", "H 1.902 -0.743 0.400", "H 1.689 -0.802 2.043", "H 2.141 0.584 1.245", "H 2.222 2.814 1.131", "H 1.742 1.998 -0.123"], "saddle 1": ["O 2.889 -0.239 -1.272", "Si 1.783 -1.446 -1.455", "O 2.167 -2.465 -2.665", "O 1.656 -2.404 -0.158", "O 0.427 -0.606 -1.761", "Si -1.165 -0.385 -1.758", "F -1.864 -0.064 -3.161", "F -1.683 -1.932 -1.625", "O -1.892 0.269 -0.473", "Si -2.487 0.170 1.022", "O -4.103 0.240 0.901", "O -1.815 1.441 1.821", "O -1.956 -1.168 1.809", "O 0.856 1.403 1.873", "O 1.713 2.057 -0.430", "O -0.475 1.769 -2.104", "O 0.824 -1.181 2.108", "H 3.801 -0.459 -1.027", "H 2.349 -2.110 -3.548", "H 1.385 -1.999 0.705", "H -4.667 0.102 1.677", "H -2.160 1.700 2.691", "H -2.316 -2.039 1.577", "H -0.135 1.549 1.866", "H 0.970 0.395 1.981", "H 2.279 1.314 -0.757", "H 2.263 2.857 -0.450", "H 1.224 1.683 0.945", "H -1.159 2.426 -1.901", "H 0.279 1.979 -1.504", "H -0.152 -1.316 2.126", "H 1.164 -1.539 2.944"], "intermediate 1": ["O 2.866 -0.280 -1.183", "Si 1.742 -1.464 -1.431", "O 2.170 -2.490 -2.624", "O 1.562 -2.426 -0.140", "O 0.429 -0.603 -1.806", "Si -1.138 -0.179 -1.787", "F -1.936 0.051 -3.175", "F -1.739 -1.719 -1.598", "O -1.832 0.441 -0.442", "Si -2.441 0.177 1.022", "O -4.061 0.206 0.897", "O -1.820 1.392 1.946", "O -1.880 -1.203 1.713", "O 0.850 1.443 1.878", "O 1.631 2.028 -0.495", "O -0.443 1.637 -2.145", "O 0.864 -1.132 2.139", "H 3.754 -0.520 -0.876", "H 2.322 -2.143 -3.516", "H 1.356 -2.002 0.730", "H -4.618 0.004 1.664", "H -2.141 1.516 2.854", "H -2.184 -2.064 1.383", "H -0.144 1.574 1.917", "H 0.983 0.436 1.999", "H 2.232 1.288 -0.766", "H 2.144 2.849 -0.568", "H 1.171 1.703 0.935", "H -1.095 2.357 -2.099", "H 0.312 1.890 -1.541", "H -0.111 -1.285 2.135", "H 1.193 -1.480 2.983"], "saddle 2": ["O 1.032 -0.466 -2.853", "Si 1.036 -1.230 -1.423", "O 0.146 -2.597 -1.552", "O 2.550 -1.506 -0.853", "O 0.304 -0.394 -0.249", "Si -0.180 0.926 0.565", "F -1.035 2.085 -0.169", "F 0.312 1.122 2.091", "O -1.683 0.148 1.102", "Si -2.008 -1.475 1.291", "O -2.188 -2.259 -0.117", "O -3.410 -1.587 2.114", "O -0.787 -2.027 2.218", "O 3.510 0.659 0.678", "O -3.448 1.623 1.866", "O 1.585 2.207 -2.544", "O 1.323 1.893 0.083", "H 1.290 0.487 -2.872", "H 0.207 -3.177 -2.327", "H 3.206 -1.943 -1.418", "H -1.405 -2.440 -0.685", "H -4.255 -1.545 1.640", "H -0.704 -2.979 2.379", "H 3.608 0.448 1.620", "H -2.593 0.934 1.501", "H 3.337 -0.199 0.232", "H -3.561 2.376 1.257", "H -3.223 1.997 2.738", "H 2.460 2.527 -2.820", "H 0.946 2.799 -2.974", "H 1.417 2.116 -0.890", "H 2.210 1.475 0.372"], "intermediate 2": ["O 1.277 -0.342 -2.895", "Si 1.021 -1.168 -1.531", "O 0.052 -2.462 -1.772", "O 2.484 -1.595 -0.924", "O 0.190 -0.294 -0.442", "Si -0.125 0.974 0.512", "F -1.069 2.177 0.011", "F 0.477 1.015 2.005", "O -1.619 0.121 1.143", "Si -1.929 -1.538 1.165", "O -2.240 -2.150 -0.295", "O -3.265 -1.572 2.088", "O -0.632 -2.304 1.777", "O 3.570 0.782 0.296", "O -3.176 1.675 2.287", "O 1.349 2.393 -2.626", "O 1.311 1.942 -0.035", "H 1.322 0.645 -2.882", "H 0.298 -3.192 -2.361", "H 2.525 -2.278 -0.235", "H -1.488 -2.364 -0.895", "H -3.737 -2.405 2.236", "H -0.278 -2.046 2.643", "H 3.820 0.645 1.224", "H -2.320 0.760 1.639", "H 3.406 -0.115 -0.066", "H -3.895 1.956 1.697", "H -3.615 1.263 3.050", "H 2.141 2.844 -2.961", "H 0.593 2.872 -3.005", "H 1.318 2.229 -1.001", "H 2.236 1.531 0.154"], "saddle 3": ["O 2.700 1.093 1.518", "Si 3.012 0.032 0.319", "O 4.223 0.611 -0.593", "O 3.440 -1.457 0.858", "O 1.650 -0.299 -0.497", "Si 0.331 0.139 -1.337", "F -0.151 -0.761 -2.586", "F 1.087 1.254 -2.297", "O -0.626 -1.135 -0.246", "Si -0.181 -1.722 1.267", "O -1.547 -2.469 1.725", "O 0.259 -0.460 2.207", "O 1.045 -2.768 1.209", "O -2.866 0.884 0.377", "O -3.084 -1.518 -0.930", "O -0.753 1.277 -0.745", "O -0.722 3.733 -1.390", "H 1.914 0.871 2.051", "H 4.217 1.536 -0.885", "H 4.181 -1.561 1.474", "H -1.573 -2.981 2.547", "H -0.382 0.247 2.378", "H 1.969 -2.437 1.120", "H -1.566 -1.373 -0.566", "H -0.709 3.878 -2.350", "H -3.282 -1.512 -1.881", "H -3.505 -2.317 -0.574", "H -3.492 1.599 0.172", "H -0.691 2.263 -1.046", "H -1.745 1.098 -0.197", "H 0.068 4.191 -1.056", "H -3.220 0.065 -0.046"], "intermediate 3": ["O 0.057 -1.307 2.600", "Si 1.390 -1.316 1.649", "O 2.195 0.125 1.672", "O 2.341 -2.526 2.169", "O 0.855 -1.436 0.146", "Si 0.059 -2.034 -1.143", "F -1.300 -2.843 -0.801", "F 0.960 -3.420 -1.306", "O -1.101 -0.438 -1.078", "Si -0.964 0.884 -2.097", "O -1.899 2.076 -1.535", "O 0.599 1.414 -2.024", "O -1.500 0.552 -3.588", "O -1.163 2.539 1.099", "O -2.009 -0.036 1.314", "O 0.378 -1.453 -2.652", "O 1.279 2.227 0.423", "H 0.132 -1.320 3.567", "H 2.753 0.361 2.430", "H 3.237 -2.636 1.816", "H -1.734 2.422 -0.628", "H 1.285 0.828 -2.387", "H -1.119 -0.226 -4.025", "H -1.546 1.676 1.394", "H -1.532 -0.293 -0.164", "H -1.454 3.219 1.727", "H -1.412 -0.542 1.914", "H -2.915 -0.314 1.518", "H 1.662 1.428 0.913", "H 0.998 -1.963 -3.194", "H 0.337 2.404 0.804", "H 1.133 1.949 -0.533"], "saddle 4": ["O 0.041 -1.364 2.572", "Si 1.386 -1.333 1.644", "O 2.151 0.127 1.676", "O 2.359 -2.525 2.161", "O 0.874 -1.468 0.127", "Si 0.216 -2.150 -1.179", "F -1.161 -2.925 -0.908", "F 1.162 -3.474 -1.338", "O -1.180 -0.411 -1.104", "Si -0.989 0.905 -2.083", "O -1.909 2.139 -1.573", "O 0.586 1.418 -1.980", "O -1.461 0.592 -3.604", "O -1.222 2.546 1.103", "O -2.035 -0.017 1.367", "O 0.465 -1.455 -2.636", "O 1.223 2.244 0.446", "H 0.104 -1.390 3.540", "H 2.699 0.371 2.440", "H 3.264 -2.609 1.824", "H -1.778 2.463 -0.654", "H 1.263 0.802 -2.308", "H -1.084 -0.195 -4.028", "H -1.592 1.673 1.395", "H -1.572 -0.281 -0.189", "H -1.512 3.216 1.741", "H -1.422 -0.545 1.929", "H -2.935 -0.288 1.607", "H 1.604 1.445 0.934", "H 1.096 -1.889 -3.232", "H 0.277 2.417 0.822", "H 1.081 1.963 -0.513"], "the products' complex": ["O 1.601 -1.580 -2.126", "Si 1.746 0.041 -1.958", "O 2.024 0.338 -0.386", "O 2.967 0.568 -2.885", "O 0.363 0.777 -2.438", "Si -1.114 1.329 -2.186", "F -2.189 0.175 -2.409", "F -1.441 2.414 -3.305", "O 0.516 -3.199 -0.191", "Si -0.222 -2.436 1.032", "O -0.442 -3.483 2.260", "O -1.728 -1.864 0.658", "O 0.661 -1.113 1.408", "O -0.358 1.033 2.707", "O -1.355 1.937 -0.714", "O 0.718 2.562 0.732", "O -2.423 0.567 1.281", "H 1.413 -1.964 -2.997", "H 1.570 -0.223 0.300", "H 3.030 1.501 -3.140", "H 0.300 -4.030 2.561", "H -2.450 -2.488 0.480", "H 0.309 -0.412 2.014", "H -0.333 1.279 3.645", "H 0.097 1.744 2.193", "H 0.914 -2.669 -0.921", "H -0.567 2.280 -0.175", "H -2.169 1.111 0.475", "H 1.400 1.955 0.368", "H 1.101 3.454 0.718", "H -2.246 -0.398 1.026", "H -1.695 0.794 1.971"], "saddle 5": ["O -0.027 -4.080 -0.281", "Si -0.398 -2.502 -0.165", "O -0.974 -1.902 -1.581", "O -1.464 -2.358 1.079", "O 0.800 -1.537 0.284", "Si 2.003 -0.458 0.000", "F 2.733 -1.403 -1.180", "F 3.373 -0.488 0.882", "O 1.690 0.795 -1.010", "Si 0.924 1.284 -2.349", "O 1.906 2.043 -3.406", "O 0.183 0.059 -3.117", "O -0.116 2.422 -1.773", "O -0.784 -0.416 2.707", "O -2.331 1.609 2.237", "O 1.303 0.575 1.436", "O -0.094 2.484 0.918", "H 0.476 -4.405 -1.044", "H -1.638 -2.394 -2.088", "H -2.258 -2.909 1.157", "H 2.504 1.519 -3.960", "H -0.269 -0.642 -2.591", "H -0.715 2.898 -2.368", "H -1.447 0.348 2.577", "H -1.116 -1.197 2.159", "H 0.083 -0.106 2.280", "H -3.133 1.402 1.726", "H -2.632 2.128 3.002", "H 0.632 1.545 1.152", "H 1.978 0.874 2.067", "H -0.974 2.270 1.317", "H -0.217 2.544 -0.066"], "intermediate 4": ["O -3.034 0.816 -2.024", "Si -1.533 0.921 -1.398", "O -0.383 0.815 -2.571", "O -1.469 2.355 -0.602", "O -1.177 -0.182 -0.283", "Si -0.660 -1.748 -0.094", "F -1.132 -2.155 -1.667", "F -1.539 -3.016 0.455", "O 0.949 -2.012 -0.376", "Si 2.195 -1.440 -1.234", "O 2.814 -0.235 -0.281", "O 3.378 -2.544 -1.415", "O 1.759 -0.887 -2.699", "O -1.798 0.426 2.707", "O -0.295 2.327 1.828", "O -0.357 -1.322 1.653", "O 1.500 0.422 1.872", "H -3.248 0.095 -2.636", "H -0.446 1.379 -3.358", "H -1.757 3.173 -1.035", "H 3.550 0.308 -0.603", "H 3.270 -3.261 -2.058", "H 0.987 -0.273 -2.737", "H -1.803 0.337 3.678", "H -1.262 1.264 2.466", "H -1.250 -0.383 2.295", "H -0.188 3.183 2.271", "H -0.685 2.499 0.933", "H 0.803 -0.340 1.843", "H -0.208 -2.087 2.232", "H 0.951 1.266 1.795", "H 2.068 0.300 1.044"], "saddle 6": ["O 1.745 -2.001 -3.198", "Si 2.050 -1.961 -1.598", "O 2.872 -3.338 -1.329", "O 2.898 -0.616 -1.152", "O 0.689 -1.802 -0.756", "Si -0.432 -1.847 0.429", "F -1.910 -2.446 0.115", "F 0.074 -3.331 1.032", "O -1.084 -0.209 -0.174", "Si -0.379 0.872 -1.207", "O -1.396 2.139 -1.140", "O 1.083 1.323 -0.617", "O -0.140 0.297 -2.713", "O -2.864 0.604 1.241", "O -1.528 2.658 2.377", "O -0.152 -1.082 1.896", "O 0.677 1.332 2.031", "H 1.152 -1.294 -3.506", "H 3.226 -3.520 -0.445", "H 3.746 -0.418 -1.578", "H -1.226 2.922 -1.685", "H 1.861 0.734 -0.798", "H -0.899 -0.003 -3.237", "H -3.633 0.905 0.729", "H -1.993 0.197 0.491", "H -2.491 1.406 1.702", "H -1.582 3.481 1.861", "H -1.730 2.909 3.294", "H 0.347 0.357 2.058", "H 0.188 -1.661 2.597", "H -0.139 1.919 2.197", "H 0.970 1.477 1.083"]}, "run_times": ["search by a learned potential (OrbMol-v2) plus a model of solvation (32 atoms): 1,025 s on 32 vCPUs (AMD EPYC).", "convergence of saddles, with the descents to their ends, by B3LYP-D4 in C-PCM water, in PySCF, 9 runs (32 atoms): 457 to 3,478 s each on 16 vCPUs (AMD EPYC, Intel Xeon).", "relaxation of the lowest candidates by B3LYP-D4 in C-PCM water, in PySCF, 8 runs (32 atoms): 54 to 1,349 s each on 16 vCPUs (AMD EPYC, Intel Xeon).", "vibrations by B3LYP-D4 in C-PCM water, in PySCF, 12 runs (32 atoms): 1,053 to 2,343 s each on 32 vCPUs (AMD EPYC, Intel Xeon).", "def2-TZVPD single points in PySCF, in four functionals in SMD water, and in ωB97M-V also in C-PCM and a vacuum, 15 runs (32 atoms): 840 to 1,696 s each on 8 vCPUs (AMD EPYC, Intel Xeon).", "search by a learned potential (OrbMol-v2) plus a model of solvation, 3 runs (13 to 19 atoms): 153 to 310 s each on 16 vCPUs (AMD EPYC).", "relaxation of the lowest candidates by B3LYP-D4 in C-PCM water, in PySCF (19 atoms): 353 s on 8 vCPUs (Intel Xeon).", "vibrations by B3LYP-D4 in C-PCM water, in PySCF, 2 runs (13 to 19 atoms): 144 to 598 s each on 16 vCPUs (AMD EPYC, Intel Xeon).", "relaxation of the lowest candidates by B3LYP-D4 in C-PCM water, in PySCF, 4 runs (3 to 13 atoms): 17 to 459 s each on 4 vCPUs (AMD EPYC).", "vibrations by B3LYP-D4 in C-PCM water, in PySCF, 3 runs (3 to 13 atoms): 7 to 149 s each on 4 vCPUs (AMD EPYC, Intel Xeon).", "search by a learned potential (OrbMol-v2) plus a model of solvation, 2 runs (3 to 9 atoms): 10 to 208 s each on 4 vCPUs (AMD EPYC).", "def2-TZVPD single points in PySCF, in four functionals in SMD water, and in ωB97M-V also in C-PCM and a vacuum, 5 runs (3 to 19 atoms): 18 to 899 s each on 4 vCPUs (AMD EPYC, Intel Xeon)."]}